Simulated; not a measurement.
{"formula": "NpFe", "space_group": "Fd-3m", "property": "optical response and colour of a metal", "method": {"name": "r²SCAN", "program": "dft", "known_error": "In our tests on 21 metals, its reflectance near 633 nm missed the measured one by 4 percentage points in the median, but by 19 to 28 in copper, TiN and AuAl₂, and in an earlier test by 38 in VN."}, "notes": ["The spectrum is that of independent particles, without local fields or spin–orbit coupling. The free electrons' damping isn't calculated, but taken as 0.1 eV. The transitions between bands are smeared by 0.1 eV, and their lifetimes, which would smooth peaks and dips, are left out.", "A reflectance is a flat surface's at normal incidence, and the colour is that of its mirror reflection in daylight. They and ε are means over polarisations. The film is free-standing and has that mean ε, and the sunlight is AM1.5G. The sphere is far smaller than the wavelength, and a value for a range is a mean over photon energy.", "These are the figures of the magnetic order that is given, and can change much with that order. The plasma energy and colour can be far off if the moments are false. Correlation, which makes the electrons of a narrow f band heavier, is left out, so the real plasma energies are probably lower. r²SCAN misplaces the f levels of Np, so the transitions from or to them are unreliable.", "The lowest plasmon is taken as the first energy at which ε₁ rises through zero with an ε₂ under 2, or under 5 if that zero is sharp. The strongest peak of energy loss can lie far higher. Over 8 eV ε₁ often grazes zero, so the plasmon can be many eV wide, and another zero could have counted. Its energy hasn't been tested against measurement.", "The remaining notes are on the crystal's structure and ground state.", "r²SCAN puts the magnetic metals Cr, Fe and Co too low in energy beside many of their compounds, so one that has been made can seem unstable, most of all where that element is among its competing phases.", "A partly filled 5f shell has several states in r²SCAN, and a calculation can end in one that is up to 0.1 eV per atom above the lowest, with another gap and another ranking of the magnetic orders. In our tests, r²SCAN's volumes for metals with moments on uranium, plutonium or americium ran from 6% too small to 15% too large.", "The ground state's moments on neptunium are the spins alone, without the orbital moments that spin–orbit coupling brings. The real moments on neptunium, and their order, may be quite different, and in many such metals they vanish.", "DFT can miss strong correlation in the 5f bands of neptunium, so the real states at the Fermi level may be quite different.", "r²SCAN can give a metal moments that are too large, or that the real one lacks, and can choose the wrong order."], "structure": {"origin_choice": 2, "cell": {"a": 6.307}, "sites": [["Np", "8a", 0.125, 0.125, 0.125], ["Fe", "8b", 0.375, 0.375, 0.375]], "relaxed_in": "r²SCAN", "starting_structure": "a calculated one from the Alexandria database"}, "values": {"unscreened_plasma_energy_of_free_electrons_eV": 2.55, "lowest_plasmon_eV": 14.8, "interband_onset_eV": null, "reflectance_percent": {"450 nm": 62, "550 nm": 69, "633 nm": 67, "650 nm": 66}, "permittivity_at_633_nm": {"ε1": 6.4, "ε2": 55}, "interband_ε2": {"0.5 eV": 69, "0.75 eV": 61, "1 eV": 44, "1.25 eV": 51, "1.5 eV": 53, "2 eV": 55, "3 eV": 20, "5 eV": 15}, "colour_CIELAB": {"L*": 86, "a*": -2, "b*": 5, "C*": 6}, "sunlight_absorbed_by_an_opaque_piece_percent": 36, "daylight_through_a_10_nm_film_percent": 9, "absorption_of_a_small_sphere_in_water_um2_per_um3": {"400 to 700 nm": 8.9, "700 to 1350 nm": 2.4}, "mean_interband_ε2_from_800_to_2500_nm": 54}, "ground_state": {"method": "r²SCAN", "program": "dft", "energy_above_hull_meV_per_atom": 29, "magnetic_order": "ferrimagnetic"}, "notes_on_the_results": {"notes": ["The mean ε₁ first rises through zero at 0.18 eV, but with an ε₂ of 223 that is too damped to count as a plasmon. The lowest zero that is sharp, or has little loss, is the plasmon at 14.80 eV.", "Up to 8 eV, the mean ε₂ of the transitions between bands has a local peak of 20 at 4.6 eV. It is already over 1 at 0.3 eV, the lowest energy that is looked at, so no onset is given. A clear window, in which it stays under 1 just above the plasmon, is looked for only where the plasmon lies under 5 eV.", "The absorption of a small sphere of it in water has no strong, clear peak between 0.5 and 5 eV, but rises to 35 μm² per μm³ by 5 eV. The sphere's plasmon needs ε₁ near −3.5 and a small ε₂."]}, "run_times": {"this_property": ["r²SCAN single point with independent-particle optics (4 atoms, 15×15×15 k-mesh, 54 empty bands, k·p interpolation between the k-points, spin-polarised): 10 min on 4 vCPUs (Intel Xeon)."]}}